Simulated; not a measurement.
{"formula": "Sc3ZrSn2C2", "space_group": "P3m1", "property": "plasma frequency and Fermi velocity", "method": {"name": "r²SCAN", "program": "The DFT code and BoltzTraP2 26.3.1", "known_error": "In our tests on 28 metals, its plasma frequencies missed the measured ones by 13% in the median and were mostly too high, most of all in the magnets Fe and FeSn, at 1.7 and 2.6 times the measured."}, "notes": ["BoltzTraP2 interpolated the bands from 1057 irreducible k-points. The sums over the Fermi surface are at 300 K, without spin–orbit coupling. The plasma frequency is Drude's, unscreened. All electrons are taken to have one mean free path λ, which isn't calculated. Correlations that make electrons heavier are left out.", "The remaining notes are on the crystal's structure and ground state.", "r²SCAN puts grey tin, the reference for Sn, about 0.1 eV per atom too far below white tin, the metal (against the real difference in Mehl et al., arXiv:2010.07168). So a metal's formation energy can be about 0.1 eV too high for each Sn atom, as our fit to measured intermetallics also finds, with a wide scatter. That changes its energy above the hull only where elemental Sn is a competing phase."], "structure": {"cell": {"a": 3.378, "c": 14.716}, "sites": [["Sc", "1a", 0, 0, 0], ["Sc", "1a", 0, 0, 0.3344], ["Sc", "1b", "1/3", "2/3", 0.4987], ["Zr", "1b", "1/3", "2/3", 0.8328], ["Sn", "1a", 0, 0, 0.6675], ["Sn", "1b", "1/3", "2/3", 0.1666], ["C", "1c", "2/3", "1/3", 0.4174], ["C", "1c", "2/3", "1/3", 0.9148]], "relaxed_in": "r²SCAN", "starting_structure": "a calculated one from the Open Quantum Materials Database"}, "values": {"plasma_frequency_eV": 4.16, "rms_fermi_velocity_1e5_m_per_s": 5.38, "resistivity_times_mean_free_path_1e-16_ohm_m2": 19.6, "lowest_plasma_frequency_eV": 1.09, "highest_plasma_frequency_eV": 5.04, "resistivity_times_mean_free_path_along_best_axis_1e-16_ohm_m2": 13.5, "resistivity_times_mean_free_path_along_worst_axis_1e-16_ohm_m2": 220}, "ground_state": {"method": "r²SCAN", "program": "dft", "energy_above_hull_meV_per_atom": 3, "magnetic_order": "none"}, "notes_on_the_results": {"notes": ["The plasma frequency is 5.04 eV in the ab plane and 1.09 along c, with a root mean square of 4.16. On their own k-mesh, these sums have 0.42 states per eV and atom at the Fermi level.", "The resistivity times λ is 13.5 × 10⁻¹⁶ Ω m² in the ab plane and 220 along c, with a harmonic mean of 19.6."]}, "run_times": {"this_property": ["r²SCAN single point with band energies (8 atoms, 432 k-points, bands at 88 k-points): 24 s on 4 vCPUs (AMD EPYC).", "r²SCAN single point with band energies, 6 runs (8 atoms, 432 k-points): from 11 s (bands at 180 k-points) to 28 s (bands at 1,057 k-points) on 16 vCPUs (AMD EPYC), summing to 1.8 min.", "BoltzTraP2, band interpolation and Boltzmann transport, 4 runs (8 atoms, 5 bands): from 5 s (180 irreducible k-points) to 12 s (1,057 irreducible k-points) on 4 vCPUs (AMD EPYC), summing to 30 s.", "Together these used 32 vCPU-minutes."]}}